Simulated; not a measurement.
{"formula": "RbScSnBr6", "space_group": "P312", "property": "refractive index and optical absorption", "method": {"name": "r²SCAN+rVV10 by independent particles, moved to HSE06's gap, without excitons, local fields, phonons or spin–orbit coupling", "program": "dft", "known_error": "In our tests on 54 crystals with direct gaps over 1.2 eV, it missed the refractive index measured below the gap by 3% on average, while Abbe numbers were about a quarter too high, and absorption near the edge was often only half the measured."}, "notes": ["The onsets share the error of HSE06's gap. In our tests on 31 oxides and halides of Zn, Cd, Ga, In, Ge, Sn or Sb, HSE06's gap was nearly always narrower than the measured one, by 0.55 eV on average.", "Coordinates of k are in the reciprocal axes of the conventional cell.", "The remaining notes are on the crystal's structure and ground state.", "The gap of a halide in r²SCAN+rVV10 is typically 25 to 35% too narrow, by our tests."], "caution": "Some of these results are doubtful; see the notes after them.", "values": {"refractive_index_at_long_wavelengths": 1.93, "electronic_permittivity": 3.74, "refractive_index_at_589_nm": 2.02, "refractive_index_at_589_nm_by_polarisation": {"across c": 2.07, "along c": 1.93}, "birefringence_at_long_wavelengths": 0.098, "birefringence_at_589_nm": 0.139, "abbe_number": 13, "onset_of_direct_absorption_at_1_per_μm_eV": 3.63, "onset_above_band_gap_eV": 0.03, "onset_of_direct_absorption_at_10_per_μm_eV": 3.63, "direct_absorption_at_589_nm_per_μm": 0, "efficiency_of_an_ideal_solar_cell_0.5_μm_thick_by_direct_absorption_percent": 0.8}, "structure": {"cell": {"a": 7.357, "c": 7.018}, "sites": [["Rb", "1a", 0, 0, 0], ["Sc", "1d", "1/3", "2/3", 0.5], ["Sn", "1f", "2/3", "1/3", 0.5], ["Br", "6l", 0.0307, 0.387, 0.2768]], "relaxed_in": "r²SCAN+rVV10", "starting_structure": "a calculated one from the Alexandria database"}, "ground_state": {"method": "r²SCAN+rVV10", "program": "dft", "energy_above_hull_meV_per_atom": 43, "magnetic_order": "none"}, "notes_on_the_results": {"notes": ["Every transition is moved up by 0.82 eV, which makes the least direct gap 3.63 eV, as in HSE06. The band gap in HSE06 is 3.59 eV, and without phonons nothing is absorbed between the two.", "The transition across r²SCAN+rVV10's least direct gap, at a point near k = (0.67, −0.33, 0.17), is weak: its Kane energy 2|p|²/m is 0.60 eV, as a mean over polarisations (0.90 across c and 0.00 along c). The first transition at that point whose mean Kane energy is 1 eV or more lies 1.09 eV higher. But absorption is strong just above that gap, so the transition across the least direct gap doesn't describe the edge.", "The polarisations' onsets lie close together: their spread, from where one reaches 1 per μm to where all do, is 0.05 eV.", "Up to 11 eV, the mean ε₂, smoothed by 0.1 eV, has peaks of 5.4 at 3.7 eV, 6.6 at 5.4 eV and 6.5 at 7.0 eV.", "Spin–orbit coupling, which is left out, narrows the least direct gap by 0.11 eV, and may move the onsets by as much."]}, "run_times": {"this_property": ["HSE06 single point with band energies (9 atoms, 36 k-points, bands at 4 k-points): 23 s on 16 vCPUs (AMD EPYC).", "r²SCAN+rVV10 single point with independent-particle optics (9 atoms, 4×4×4 k-mesh, 99 bands, k·p interpolation between the k-points): 29 s on 4 vCPUs (AMD EPYC).", "r²SCAN+rVV10 single point with independent-particle optics (9 atoms, 4×4×4 k-mesh, 1 k-point for the optics, 28 empty bands): 41 s on 4 vCPUs (Intel Xeon).", "Together these used 11 vCPU-minutes."]}}